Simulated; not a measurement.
{"formula": "YPtP", "space_group": "P-6m2", "property": "plasma frequency and Fermi velocity", "method": {"name": "r²SCAN", "program": "The DFT code and BoltzTraP2 26.3.1", "known_error": "In our tests on 28 metals, its plasma frequencies missed the measured ones by 13% in the median and were mostly too high, most of all in the magnets Fe and FeSn, at 1.7 and 2.6 times the measured."}, "notes": ["BoltzTraP2 interpolated the bands from 270 irreducible k-points. The sums over the Fermi surface are at 300 K, without spin–orbit coupling. The plasma frequency is Drude's, unscreened. All electrons are taken to have one mean free path λ, which isn't calculated. Correlations that make electrons heavier are left out."], "structure": {"cell": {"a": 4.101, "c": 3.92}, "sites": [["Y", "1a", 0, 0, 0], ["Pt", "1d", "1/3", "2/3", 0.5], ["P", "1f", "2/3", "1/3", 0.5]], "relaxed_in": "r²SCAN", "starting_structure": "a calculated one from the Materials Project"}, "values": {"plasma_frequency_eV": 4.24, "rms_fermi_velocity_1e5_m_per_s": 6.08, "resistivity_times_mean_free_path_1e-16_ohm_m2": 17.8, "lowest_plasma_frequency_eV": 4.14, "highest_plasma_frequency_eV": 4.3, "resistivity_times_mean_free_path_along_best_axis_1e-16_ohm_m2": 16.2, "resistivity_times_mean_free_path_along_worst_axis_1e-16_ohm_m2": 18.7}, "ground_state": {"method": "r²SCAN", "program": "dft", "energy_above_hull_meV_per_atom": 0, "magnetic_order": "none"}, "notes_on_the_results": {"notes": ["The plasma frequency is 4.30 eV in the ab plane and 4.14 along c, with a root mean square of 4.24.", "The resistivity times λ is 18.7 × 10⁻¹⁶ Ω m² in the ab plane and 16.2 along c, with a harmonic mean of 17.8."]}, "run_times": {"this_property": ["r²SCAN single point with band energies, 3 runs (3 atoms, 10×10×10 k-mesh): from 6 s (bands at 112 k-points) to 13 s (bands at 270 k-points) on 4 vCPUs, summing to 26 s.", "BoltzTraP2, band interpolation and Boltzmann transport, 2 runs (3 atoms, 3 bands): 8 s (112 irreducible k-points) and 9 s (270 irreducible k-points) on 4 vCPUs (Intel Xeon).", "Together these used 2.9 vCPU-minutes."]}}